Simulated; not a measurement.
{"formula": "SrPd2CuGa4", "space_group": "R-3m", "property": "optical response and colour of a metal", "method": {"name": "r²SCAN", "program": "dft", "known_error": "In our tests on 21 metals, its reflectance near 633 nm missed the measured one by 4 percentage points in the median, but by 19 to 28 in copper, TiN and AuAl₂, and in an earlier test by 38 in VN."}, "notes": ["The spectrum is that of independent particles, without local fields or spin–orbit coupling. The free electrons' damping isn't calculated, but taken as 0.1 eV. The transitions between bands are smeared by 0.1 eV, and their lifetimes, which would smooth peaks and dips, are left out.", "A reflectance is a flat surface's at normal incidence, and the colour is that of its mirror reflection in daylight. They and ε are means over polarisations. The film is free-standing and has that mean ε, and the sunlight is AM1.5G. The sphere is far smaller than the wavelength, and a value for a range is a mean over photon energy. The dip is the lowest clear local minimum from 390 to 750 nm, and its place is only rough.", "The lowest plasmon is taken as the first energy at which ε₁ rises through zero with an ε₂ under 2, or under 5 if that zero is sharp. The strongest peak of energy loss can lie far higher. Over 8 eV ε₁ often grazes zero, so the plasmon can be many eV wide, and another zero could have counted. Its energy hasn't been tested against measurement."], "structure": {"cell": {"a": 4.265, "c": 27.839}, "sites": [["Sr", "3a", 0, 0, 0], ["Pd", "6c", 0, 0, 0.2288], ["Cu", "3b", 0, 0, 0.5], ["Ga", "6c", 0, 0, 0.1329], ["Ga", "6c", 0, 0, 0.408]], "relaxed_in": "r²SCAN", "starting_structure": "a calculated one from the Alexandria database"}, "values": {"unscreened_plasma_energy_of_free_electrons_eV": 5.89, "least_unscreened_plasma_energy_over_polarisations_eV": 3.15, "polarisation_of_plasmon_and_onset": "across c", "lowest_plasmon_eV": 13.27, "interband_onset_eV": null, "reflectance_percent": {"450 nm": 44, "550 nm": 61, "633 nm": 67, "650 nm": 68}, "permittivity_at_633_nm": {"ε1": -7.4, "ε2": 16}, "dip_in_reflectance": {"wavelength_nm": 410, "reflectance_percent": 39}, "interband_ε2": {"0.5 eV": 46, "0.75 eV": 34, "1 eV": 18, "1.25 eV": 18, "1.5 eV": 17, "2 eV": 15, "3 eV": 7.9, "5 eV": 6.0}, "plasmonic_quality_−ε1/ε2_at_633_nm": 0.47, "colour_CIELAB": {"L*": 83, "a*": -2, "b*": 16, "C*": 16}, "sunlight_absorbed_by_an_opaque_piece_percent": 34, "daylight_through_a_10_nm_film_percent": 33, "width_of_hyperbolic_range_eV": 0.0, "absorption_of_a_small_sphere_in_water_um2_per_um3": {"400 to 700 nm": 26, "700 to 1350 nm": 4.2}, "mean_interband_ε2_from_800_to_2500_nm": 25}, "ground_state": {"method": "r²SCAN", "program": "dft", "energy_above_hull_meV_per_atom": 97, "magnetic_order": "none"}, "notes_on_the_results": {"notes": ["The free electrons' plasma energy is 5.89 eV (6.9 across c and 3.1 along c). The plasmon is given for light polarised across c, where the crystal conducts best. That polarisation's ε₁ first rises through zero at 5.51 eV, but with an ε₂ of 5.2 that is too damped to count as a plasmon. The lowest zero that is sharp, or has little loss, is the plasmon at 13.27 eV.", "Up to 8 eV, the mean ε₂ of the transitions between bands has a local peak of 9.9 at 3.3 eV. For light polarised across c, the ε₂ of the transitions between bands is already over 1 at 0.3 eV, the lowest energy that is looked at, so no onset is given. A clear window, in which it stays under 1 just above the plasmon, is looked for only where the plasmon lies under 5 eV.", "At 633 nm, by axis, ε is −11 + 9.1i across c and −0.73 + 29i along c. Depending on the polarisation, it reflects 71% across c and 60% along c, a contrast of 11 points.", "Between 0.5 and 5 eV, a small sphere of it in water absorbs with its most prominent peak at 2.68 eV, where its cross-section for each volume is 38 μm² per μm³ and ε is −2.7 + 7.4i. By 5 eV that cross-section has risen further, to 67. The sphere's plasmon needs ε₁ near −3.5 and a small ε₂.", "From 2.92 eV to 4.33 eV, ε₁ is negative for one polarisation and positive for another, and that is the widest of several such stretches. But to count as hyperbolic it has to be larger in size than ε₂ in both, and no such range is 0.05 eV wide. Within that stretch it comes nearest at 3.44 eV, where ε is −3.2 + 9.6i across c and 1.9 + 8.5i along c."]}, "run_times": {"this_property": ["r²SCAN single point with independent-particle optics (8 atoms, 400 k-points, 120 bands, k·p interpolation between the k-points): 79 s on 4 vCPUs (AMD EPYC)."]}}